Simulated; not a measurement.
{"material": "amorphous Si₆₄Mg₃₆ oxide", "family": "silicate, aluminate and oxynitride glasses", "design": {"Al": 0, "Mg": 36, "Sr": 0, "La": 0, "Y": 0, "Sc": 0, "Ta": 0, "Ti": 0, "nitrogen": 0}, "nominal_atomic_percent": {"Si": 24.24, "Mg": 13.64, "O": 62.12}, "method": "A learned potential (a NEP fitted to r²SCAN) cooled 16 melts of about 400 atoms from 3984 K at 7 K/ps in LAMMPS. Anions were kept from pairing in the melts, and any percentage of N in the name is of the anions. The densities and neighbours are the potential's, at 300 K, over the 16 that stayed amorphous. The mean coordination counts the anions around a cation, which lie within 2.7 Å of Mg and 2.1 Å of Si. The neighbours are counted in the same way. The rest are means over small cells, which the potential quenched faster. r²SCAN in the DFT code relaxed the atoms without spin, in a cell whose volume the potential had set, and HSE06 was run on the result. A gap lies between a cell's highest filled and lowest empty levels at Γ, so tail and defect states count. The formation energy is from the elements' crystals and O₂ and N₂ molecules, with no correction. The quench is many orders of magnitude faster than any real melt's, and the glass has no hydrogen or pores, so a deposited film may be denser or lighter. This composition may crystallise or unmix when it is really melted.", "check_against_measurements": {"summary": "This method's density was compared with 56 measurements on bulk silicate, aluminate and oxynitride glasses, of which 23 were new after the potential's last refit. It was 4% low on average and 11% low at worst, in the only glass with Ta, and a change between two glasses was off by 3.7% (root mean square). Only one glass had Ti, and every one with nitrogen also had Mg, Sr, Sc, Y or La. The number density is the same quantity over the known mean mass, so it has the same errors. No deposited film was compared, and nor was any gap, formation energy or coordination number.", "properties": {"density": {"bar": "met", "least_change_taken_as_resolved": "8%"}, "number density": {"bar": "met", "least_change_taken_as_resolved": "8%"}}}, "density_g_per_cm3": {"mean": 2.459, "standard_error": 0.01}, "atoms_per_nm3": {"mean": 73.825, "standard_error": 0.308}, "mean_coordination": {"mean": 4.225, "standard_error": 0.006}, "formation_energy_ev_per_atom": {"mean": -2.906, "standard_error": 0.007}, "r2scan_gap_ev": {"mean": 4.522, "standard_error": 0.089}, "hse06_gap_ev": {"mean": 5.631, "standard_error": 0.09}, "each_glass_density_g_per_cm3": [2.506, 2.419, 2.496, 2.471, 2.494, 2.5, 2.423, 2.464, 2.406, 2.511, 2.456, 2.463, 2.383, 2.504, 2.411, 2.443], "neighbours": {"Mg": {"O": {"number": 4.621, "distance_angstrom": 2.074}}, "Si": {"O": {"number": 4.002, "distance_angstrom": 1.63}}}, "small_cells": {"asked": 6, "relaxed": 6, "with_hse06": 6, "whose_relaxation_ended_early": 0, "with_crystalline_order": 0}, "run_times": ["a learned potential's quench at 7 K/ps in LAMMPS, 4 melts to a run, 4 runs (399 to 401 atoms): 3,421 to 4,757 s each on 4 vCPUs (AMD EPYC).", "a learned potential's quench of 6 small cells in LAMMPS (79 atoms): 209 s on 4 vCPUs (Intel Xeon).", "r²SCAN relaxation, 6 runs (79 to 82 atoms): 19 to 27 s each on 16 vCPUs (AMD EPYC).", "r²SCAN single point, 6 runs (79 to 82 atoms): 5 to 21 s each on 16 vCPUs (AMD EPYC, Intel Xeon).", "HSE06 single point, 6 runs (79 to 82 atoms): 12 to 26 s each on 16 vCPUs (AMD EPYC)."]}